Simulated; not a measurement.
{"formula": "CdZn3Se4", "space_group": "P-43m", "property": "relaxed structure and formation energy", "method": {"name": "r²SCAN", "program": "dft", "known_error": "On compounds other than oxides and halides in our tests, it missed measured formation enthalpies by 0.06 eV per atom and volumes by 1.6% on average. Its competing phases and elements may have used one too. Put on one zero, their energies agreed within 0.13 meV per atom in nine of ten, but about one magnetic run in fifty ended in another state."}, "notes": ["A learned potential took the relaxation's first steps, and DFT finished it. No distortion of lower symmetry was looked for, except any that an order of spins or orbitals brings, so the crystal may be unstable against one.", "The hull is built from a list of measured and predicted phases of these elements, in the same method. Most of those were relaxed by a learned potential and then loosely by DFT, which in a few left the potential's cell as it was.", "The formation energy is relative to hcp Cd, hcp Zn and trigonal Se.", "The relaxed crystal is itself among the listed phases, one from the Materials Project.", "The gap in r²SCAN is typically 20 to 30% too narrow, by our tests."], "caution": "Some of these results are doubtful; see the notes after them.", "structure": {"cell": {"a": 5.783}, "sites": [["Cd", "1a", 0, 0, 0], ["Zn", "3c", 0, 0.5, 0.5], ["Se", "4e", 0.2615, 0.2615, 0.2615]], "relaxed_in": "r²SCAN", "before_relaxation": {"source": "a calculated one from the Materials Project", "space_group": "P-43m", "cell": {"a": 5.781}, "sites": [["Cd", "1a", 0, 0, 0], ["Zn", "3c", 0, 0.5, 0.5], ["Se", "4e", 0.2615, 0.2615, 0.2615]]}}, "values": {"formation_energy_eV_per_atom": -0.815, "energy_above_hull_meV_per_atom": 14, "cohesive_energy_eV_per_atom": 2.76, "band_gap_eV": 1.57, "gap_is_direct": true, "least_direct_gap_eV": 1.57, "density_g_per_cm3": 5.36, "volume_Å3_per_atom": 24.17, "magnetic_order": "none", "dimensions_of_bonding": 3, "is_polar": false, "nearest_neighbours_Å": {"Zn–Se": 2.47, "Cd–Se": 2.62}, "neighbours": {"Cd": "4 Se at 2.62 Å [CdSe₄ tetrahedron]", "Zn": "4 Se at 2.47 Å [ZnSe₄ tetrahedron, angles 104 to 112°]", "Se": "3 Zn at 2.47 Å and 1 Cd at 2.62 Å"}, "lowest_mixture_of_other_formulas": [{"formula": "ZnSe", "space_group": "F-43m", "share_of_atoms": 0.75, "formation_energy_eV_per_atom": -0.851, "structure_is_from": "the Materials Project"}, {"formula": "CdSe", "space_group": "P6_3mc", "share_of_atoms": 0.25, "formation_energy_eV_per_atom": -0.765, "structure_is_from": "the Materials Project"}], "energy_above_that_mixture_meV_per_atom": 14}, "measured": ["Measured on Zn3CdSe4 (alloy, F-43m): band gap 2.46 eV (film, 15 K, photoluminescence)."], "notes_on_the_results": {"notes": ["Through its 4 Se, Cd shares corners with 12 Zn. Through its 4 Se, Zn shares corners with 4 Cd and 8 Zn (Zn–Se–Zn 112°).", "Learned potentials relaxed some other structures of this formula and put them higher, and DFT didn't calculate them, so one may still be lower. The nearest is in space group Amm2, and is estimated to lie about 5 meV per atom higher.", "No moments survive from a start with parallel spins.", "The band gap is direct, at Γ."]}, "run_times": {"relaxation_and_ground_state": ["The learned potential PET-MAD, first guess at the structure, which DFT may not use (8 atoms): 10 s on 4 vCPUs (Intel Xeon).", "r²SCAN single point, 2 runs (8 atoms): 10 s (256 k-points) and 11 s (54 k-points, spin-polarised) on 4 vCPUs (Intel Xeon).", "r²SCAN relaxation (8 atoms, 54 k-points, 3 steps): 7 s on 4 vCPUs (Intel Xeon).", "r²SCAN single point with band energies, 2 runs (8 atoms, 54 k-points): 6 s (bands at 2 k-points) and 9 s (bands at 19 k-points) on 4 vCPUs (Intel Xeon).", "Together these used 3.5 vCPU-minutes."]}}